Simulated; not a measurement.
{"formula": "C13H15NO4", "space_group": "P-1", "property": "refractive index and optical absorption", "method": {"name": "r²SCAN+rVV10 by independent particles, moved to HSE06's gap, without excitons, local fields, phonons or spin–orbit coupling", "program": "dft", "known_error": "In our tests on three crystals of molecules or rare-gas atoms the refractive index was 6 to 9% too high, partly because their relaxed cells are denser than the measured ones."}, "notes": ["Local fields, which are strong in a molecule or a molecular ion, would lower the index most along its bonds, and can halve the birefringence, though they hardly changed a carbonate's.", "The onsets rest on HSE06's gap, which is too narrow in such crystals, and leave out excitons, which lower a real edge and so take back much of that error, or reverse it. In our two tests, that gap lay 0.3 and 0.4 eV above the measured edge of absorption.", "Coordinates of k are in the reciprocal axes of the conventional cell.", "The remaining notes are on the crystal's structure and ground state.", "In a crystal of molecules, the gap in r²SCAN+rVV10 was typically 35 to 45% narrower than by G₀W₀ in our tests."], "structure": {"cell": {"a": 7.211, "b": 8.069, "c": 10.235, "alpha": 91.41, "beta": 101.76, "gamma": 95.85}, "sites": [["C", "2i", 0.0662, 0.2772, 0.3645], ["C", "2i", 0.1718, 0.1089, 0.739], ["C", "2i", 0.19, 0.456, 0.1612], ["C", "2i", 0.1894, 0.5308, 0.2853], ["C", "2i", 0.2152, 0.2653, 0.7872], ["C", "2i", 0.2406, 0.7028, 0.3091], ["C", "2i", 0.2452, 0.5542, 0.0625], ["C", "2i", 0.2523, 0.479, 0.933], ["C", "2i", 0.2863, 0.423, 0.7289], ["C", "2i", 0.2918, 0.8002, 0.2079], ["C", "2i", 0.2957, 0.7256, 0.0846], ["C", "2i", 0.3953, 0.0643, 0.1398], ["C", "2i", 0.4072, 0.7739, 0.5266], ["H", "2i", 0.0232, 0.2387, 0.456], ["H", "2i", 0.059, 0.7342, 0.7173], ["H", "2i", 0.1163, 0.0131, 0.7973], ["H", "2i", 0.1471, 0.3245, 0.1401], ["H", "2i", 0.1727, 0.2001, 0.3411], ["H", "2i", 0.1859, 0.0761, 0.6386], ["H", "2i", 0.1878, 0.4541, 0.6387], ["H", "2i", 0.2831, 0.0597, 0.0497], ["H", "2i", 0.3372, 0.7961, 0.005], ["H", "2i", 0.3813, 0.8262, 0.6193], ["H", "2i", 0.4246, 0.4144, 0.7021], ["H", "2i", 0.4276, 0.1918, 0.1811], ["H", "2i", 0.4434, 0.6461, 0.5407], ["H", "2i", 0.4758, 0.1493, 0.5034], ["H", "2i", 0.4758, 0.9784, 0.884], ["O", "2i", 0.1421, 0.4483, 0.3894], ["O", "2i", 0.1968, 0.3101, 0.9152], ["O", "2i", 0.2343, 0.7764, 0.4291], ["O", "2i", 0.335, 0.9651, 0.2398], ["N", "2i", 0.3041, 0.5518, 0.835]], "relaxed_in": "r²SCAN+rVV10", "starting_structure": "a measured one from the Crystallography Open Database"}, "values": {"refractive_index_at_long_wavelengths": 1.74, "electronic_permittivity": 3.02, "refractive_index_at_589_nm": 1.79, "refractive_index_at_589_nm_by_polarisation": {"at 23° from a": 1.53, "at 28° from b": 1.87, "at 23° from c": 1.94}, "birefringence_at_long_wavelengths": 0.348, "birefringence_at_589_nm": 0.409, "abbe_number": 18, "onset_of_direct_absorption_at_1_per_μm_eV": 3.9, "onset_above_band_gap_eV": 0.09, "onset_of_direct_absorption_at_10_per_μm_eV": 3.95, "direct_absorption_at_589_nm_per_μm": 0, "efficiency_of_an_ideal_solar_cell_0.5_μm_thick_by_direct_absorption_percent": 0.1}, "ground_state": {"method": "r²SCAN+rVV10", "program": "dft", "energy_above_hull_meV_per_atom": 271, "magnetic_order": "none"}, "notes_on_the_results": {"notes": ["Every transition is moved up by 0.82 eV, which makes the least direct gap 3.89 eV, as in HSE06. The band gap in HSE06 is 3.81 eV, and without phonons nothing is absorbed between the two.", "The transition across r²SCAN+rVV10's least direct gap, at a point near k = (0.5, −0.3, 0.21), is weak: its Kane energy 2|p|²/m is 0.04 eV, as a mean over polarisations. The first transition at that point whose mean Kane energy is 1 eV or more lies 2.00 eV higher. But absorption is strong just above that gap, so the transition across the least direct gap doesn't describe the edge.", "Some polarisation reaches 1 per μm at 3.89 eV, and at 4.18 eV all of them do, a spread of 0.29 eV. The first polarisation lies at 38° from c and the last at 43° from a, 84° apart.", "Up to 11 eV, the mean ε₂, smoothed by 0.1 eV, has peaks of 3.8 at 4.4 eV, 5.6 at 5.9 eV and 1.1 at 7.4 eV.", "The remaining notes are on the crystal's structure and ground state.", "Its volume ends 6% smaller than in the measured structure from which it began. The calculation leaves out thermal and zero-point expansion."]}, "run_times": {"this_property": ["HSE06 single point with band energies (66 atoms, 18 k-points, bands at 7 k-points): 37 s on 32 vCPUs (Intel Xeon).", "r²SCAN+rVV10 single point with independent-particle optics (66 atoms, 36 k-points, 244 bands, k·p interpolation between the k-points): 27 s on 16 vCPUs (AMD EPYC).", "r²SCAN+rVV10 single point with independent-particle optics (66 atoms, 36 k-points, 1 k-point for the optics, 90 empty bands): 31 s on 16 vCPUs (AMD EPYC).", "Together these used 35 vCPU-minutes."]}}